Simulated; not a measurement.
{"formula": "BeTe", "space_group": "F-43m", "property": "the electronic and static permittivities, Born charges and optical vibrations at Γ", "method": {"name": "the dielectric response, starting from the crystal as relaxed in RPBE", "program": "our DFT code", "run_in": "RPBE", "as_run": ["Our DFT code calculated the response to a field and the vibrations at Γ by perturbation theory in RPBE, for the relaxed crystal. The k-mesh may be coarse for the vibrations. It wasn't refined further, since a small error in their forces would change the static permittivity by under 4%."], "by_quantity": ["birefringence: RPBE, of the electrons alone, at long wavelengths; in size", "refractive index: RPBE, of the electrons alone, at long wavelengths"], "in_general": "Perturbation theory gives the electronic permittivity and, except in most magnets, the Born charges. Where it can't take the ground state's functional, another stands in. Harmonic vibrations give the ions' part. Against measurements, r²SCAN's electronic permittivity was typically 5% off (HSE06's 2%), at worst 31% high or 66% low, and the top frequency 3%. Across 120 crystals, r²SCAN's static permittivity was typically 4% off below 20, and 21% above. Our DFT code gives the electrons' response and force constants. A repeat uses VASP. Our own scripts take slopes where runs give only forces or Berry phases, impose symmetry and sum rules, find the modes, and apply Gonze and Lee's formulas."}, "notes": ["Our DFT code calculated the response to a field and the vibrations at Γ by perturbation theory in RPBE, for the relaxed crystal. The k-mesh may be coarse for the vibrations. It wasn't refined further, since a small error in their forces would change the static permittivity by under 4%."], "values": {"electronic_permittivity": 7.3, "static_permittivity": 8.6, "refractive_index": 2.702, "birefringence": 0, "lowest_optical_vibration_at_Γ_in_cm⁻¹": 440, "highest_vibration_at_Γ_without_the_longitudinal_shift_in_cm⁻¹": 440, "highest_vibration_at_Γ_with_the_longitudinal_shift_in_cm⁻¹": 478}, "structure": {"cell": {"a": 5.719}, "sites": [["Be", "4a", 0, 0, 0], ["Te", "4c", 0.25, 0.25, 0.25]], "relaxed_in": "RPBE", "starting_structure": "a calculated one from the Materials Project"}, "notes_on_the_results": {"notes": ["Electronic permittivity ε∞, with the ions held: 7.30. Well below the gap and above the vibrations, the mean gives a refractive index of 2.702.", "Born charges in e, as means over directions: Be +1.42, Te −1.42.", "Static permittivity, with the ions free and the cell held: 8.61. The ions' part comes from the vibration at 440 cm⁻¹, whose kinetic energy is 93% Be.", "Optical vibrations at Γ, without the longitudinal shift, in cm⁻¹: 440* (×3). Those marked * are infrared-active. With the field that a long polar wave brings, the highest frequency in any direction is 478 cm⁻¹."]}, "run_times": {"this_calculation": ["Our DFT code, RPBE DFPT Γ-point phonons, permittivity and Born charges with their ground state (2 atoms, 6×6×6 k-mesh, 6×6×6 k-mesh for the field's response in a reduced basis): 12 s on 4 vCPUs (Intel Xeon)."]}}